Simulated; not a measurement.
{"formula": "Y8CN3S4", "space_group": "R-3m", "property": "Bader charges", "method": {"name": "r²SCAN, with Bader's analysis of the density", "program": "our DFT code", "known_error": "In our tests on over 100 crystals, our DFT code's and VASP's mean charges of an element differed by 0.01 e in the median, and by about 0.3 e at most, in perchlorates, where our DFT code's match a calculation with all the electrons."}, "notes": ["A Bader charge is not an oxidation state: in a salt it's usually smaller, and in an alloy it also counts how the atoms share the space.", "Our own script averages the atoms' charges, and gives any maximum of the density on a bond between two like atoms of a non-metal or metalloid to those atoms.", "Electrons between the atoms, as in an electride, count as an atom's unless the density has a maximum there."], "structure": {"cell": {"a": 7.292, "c": 18.774}, "sites": [["Y", "6c", 0, 0, 0.2635], ["Y", "18h", 0.1665, 0.8335, 0.0704], ["C", "3a", 0, 0, 0], ["N", "9e", 0.5, 0, 0], ["S", "3b", 0, 0, 0.5], ["S", "9d", 0.5, 0, 0.5]], "relaxed_in": "r²SCAN", "starting_structure": "a calculated one from the Alexandria database"}, "values": {"mean_charges_e": {"Y": 1.83, "C": -2.36, "N": -2.04, "S": -1.53}, "mean_basin_volumes_Å3": {"Y": 14.2, "C": 20.0, "N": 17.6, "S": 25.4}}, "ground_state": {"method": "r²SCAN", "program": "our DFT code", "energy_above_hull_meV_per_atom": 15, "magnetic_order": "none"}, "run_times": {"this_property": ["Our DFT code, r²SCAN single point with Bader charges (16 atoms, 9×9×9 k-mesh): 13 s on 16 vCPUs (AMD EPYC)."]}}